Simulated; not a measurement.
{"formula": "Nb2PdSe2S4", "space_group": "C2/m", "property": "band gap", "method": {"name": "HSE06, without phonons or spin–orbit coupling", "program": "dft", "known_error": "In our tests HSE06 closed several narrow gaps, of up to 0.3 eV, and an optical one of 0.75 eV. A zero can also be false where the real crystal has a lower symmetry."}, "notes": ["The calculation keeps the crystal's symmetry, so it could miss a gap that needs orbitals or charges to order, or atoms to pair."], "values": {"band_gap_eV": 0.0}, "structure": {"cell": {"a": 12.132, "b": 3.296, "c": 10.108, "beta": 115.3}, "sites": [["Pd", "2a", 0, 0, 0], ["Nb", "4i", 0.3239, 0, 0.7174], ["Se", "4i", 0.3452, 0, 0.4583], ["S", "4i", 0.0097, 0, 0.2367], ["S", "4i", 0.2125, 0, 0.1229]], "relaxed_in": "r²SCAN+rVV10", "starting_structure": "a calculated one from the Open Quantum Materials Database"}, "ground_state": {"method": "r²SCAN+rVV10", "program": "dft", "energy_above_hull_meV_per_atom": 15, "band_gap_eV": 0.0, "magnetic_order": "none"}, "notes_on_the_results": {"notes": ["The valence and conduction bands overlap, by at least 0.54 eV."]}, "run_times": {"this_property": ["HSE06 single point with band energies (9 atoms, 108 k-points, bands at 12 k-points): 3.9 min on 16 vCPUs (AMD EPYC).", "HSE06 single point (9 atoms, 108 k-points): 96 s on 16 vCPUs (AMD EPYC).", "Together these used 87 vCPU-minutes."]}}